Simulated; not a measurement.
{"formula": "Er5Pt3", "space_group": "P6_3/mcm", "property": "Bader charges", "method": {"name": "r²SCAN, with Bader's analysis of the density", "program": "our DFT code", "known_error": "In our tests on ten compounds of lanthanides with 4f in the core, our DFT code's charge on the lanthanide was 0.03 to 0.08 e higher than VASP's, and no other element's differed by more."}, "notes": ["Sites are numbered by element in the order of the structure's list, and are given only where an element's atoms differ by 0.05 e or more.", "A Bader charge is not an oxidation state: in a salt it's usually smaller, and in an alloy it also counts how the atoms share the space.", "Our own script averages the atoms' charges, and gives any maximum of the density on a bond between two like atoms of a non-metal or metalloid to those atoms.", "Electrons between the atoms, as in an electride, count as an atom's unless the density has a maximum there.", "The values leave out spin–orbit coupling.", "The remaining notes are on the crystal's structure and ground state.", "A real form can lie above another if it is made at high pressure or temperature. DFT can also misrank two forms, as r²SCAN puts rutile above anatase, and hcp Co above bcc.", "Er is calculated as trivalent, with its 4f electrons held in the core, so their moment and levels are left out. Its PAW file is pslibrary's, regenerated with an added f projector that was set by agreement with VASP.", "The ground state's values with spin–orbit coupling are our DFT code's without it, plus the changes that VASP finds in r²SCAN, since our DFT code can't add it with our PAW files that hold 4f electrons in the core."], "structure": {"cell": {"a": 8.333, "c": 6.052}, "sites": [["Er", "4d", "1/3", "2/3", 0], ["Er", "6g", 0.2462, 0, 0.25], ["Pt", "6g", 0.6049, 0, 0.25]], "relaxed_in": "r²SCAN", "starting_structure": "a calculated one from the Materials Project"}, "values": {"mean_charges_e": {"Er": 1.37, "Pt": -2.24}, "charges_of_unlike_sites_e": {"Er1": 1.41, "Er2": 1.33}, "mean_basin_volumes_Å3": {"Er": 17.7, "Pt": 30.8}, "electrons_outside_the_atoms_per_formula_unit": null}, "ground_state": {"method": "r²SCAN", "program": "our DFT code", "energy_above_hull_meV_per_atom": 33, "magnetic_order_without_4f_moments": "none"}, "notes_on_the_results": {"notes": ["The density has maxima away from the nuclei, whose electrons belong to no atom.", "Some maxima of the density away from the nuclei are so faint that a small change of the density could remove them, so we give no value for the electrons outside the atoms. Summed over a formula unit's atoms, the charges equal the number of those electrons, so the mean charges share that doubt.", "The remaining notes are on the crystal's structure and ground state.", "Another structure of this formula, one from Alexandria in space group P4/ncc, lies 33 meV per atom below the crystal.", "In r²SCAN the crystal came out without moments, but a metal with much Er can have a lower state with weak 5d moments, as the element has. Its formation energy, and any height above the hull, would then be slightly too high."]}, "run_times": {"this_property": ["Our DFT code, r²SCAN single point with Bader charges (16 atoms, 288 k-points): 64 s on 4 vCPUs (AMD EPYC)."]}}